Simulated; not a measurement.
{"formula": "CoNi6Pd", "space_group": "P4/mmm", "property": "magnetocrystalline anisotropy and orbital moments", "method": {"name": "r²SCAN with spin–orbit coupling, in the projected form, by second variation, summed by tetrahedra, without the spins' canting", "program": "dft", "known_error": "On 20 ferromagnetic metals in our tests, given their measured structures and orders, it had the measured easy direction for 16 and the anisotropy constant within a factor of two for 10, but another order can reverse its sign. r²SCAN has no unique form for spins that can tilt. On 60 random magnets with small cells, in the DFT code but with smearing, older PAW data and coarser k-meshes, the spin–orbit part in its multicollinear form, which we trust less, differed from the projected form's by a median of 21%, and had the other sign for 6."}, "notes": ["The anisotropy is for 0 K, and includes the dipolar energy. We haven't tested the orbital moments against measurements.", "An element's sites are numbered as they come in the structure.", "The remaining notes are on the crystal's structure and ground state.", "r²SCAN puts the magnetic metals Cr, Fe and Co too low in energy beside many of their compounds, so one that has been made can seem unstable, most of all where that element is among its competing phases.", "r²SCAN can give a metal moments that are too large, or that the real one lacks, and can choose the wrong order."], "structure": {"cell": {"a": 3.571, "c": 7.003}, "sites": [["Co", "1a", 0, 0, 0], ["Ni", "1c", 0.5, 0.5, 0], ["Ni", "1d", 0.5, 0.5, 0.5], ["Ni", "4i", 0, 0.5, 0.2369], ["Pd", "1b", 0, 0, 0.5]], "relaxed_in": "r²SCAN", "starting_structure": "a calculated one from the Alexandria database"}, "values": {"anisotropy_constant_MJ_per_m3": -0.74, "anisotropy_energy_meV_per_magnetic_atom": -0.059, "easy_plane_at_right_angles_to": "c", "direction_is_clear_of_the_k_point_error": true, "field_that_turns_it_out_of_the_plane_T": 2.1, "spin_magnetisation_T": 0.88, "orbital_moments_μB": {"spins along c": {"Co": 0.083, "Ni1": 0.038, "Ni2": 0.061, "Ni3": 0.054, "Pd": 0.026}, "spins along a": {"Co": 0.084, "Ni1": 0.049, "Ni2": 0.057, "Ni3": 0.057, "Pd": 0.023}}}, "ground_state": {"method": "r²SCAN", "program": "dft", "energy_above_hull_meV_per_atom": 29, "magnetic_order": "ferromagnetic"}, "notes_on_the_results": {"notes": ["Spin–orbit coupling is added to the collinear state by second variation. In r²SCAN the spin moments within atomic spheres are Co 2.10, Ni1 0.80, Ni2 0.81, Ni3 0.84, Pd 0.24 μB. The magnetic atoms are taken to be those of Co, Ni1, Ni2 and Ni3.", "The spins lie in the plane at right angles to c. Along c they cost 0.059 meV per magnetic atom more, so K = −0.74 MJ/m³, to within about 0.05 from the k-points and how they are summed.", "In meV per magnetic atom, the energy along a less that along c is made of −0.052 from spin–orbit coupling in second variation with smearing, −0.004 from removing the smearing and −0.002 from the dipolar fields between the atoms (without a sample's shape). Half the change in each element's spin–orbit energy is Co +0.015, Ni −0.083, Pd +0.017. That splits what two elements cause together equally between them, and would add up to the first part if second order were exact.", "Orbital moments are means over a site's atoms, projected on orthogonalised (Löwdin) atomic orbitals, in second variation, and positive where parallel to the atom's spin.", "As a magnet it has no easy axis, and so no magnetic hardness.", "The dipolar part is summed over the spin density of the run without spin–orbit coupling. It leaves out each atom's field on itself, taking an atom to be all the points that lie nearest to it.", "In its projected form, r²SCAN sees the spin density only along the direction that is being tested, so a tilt of the spins away from that direction has no exchange field. Symmetry lets the spins cant when they lie along some of these directions. The projected form leaves out the energy of that canting, which can exceed the whole anisotropy, and reverse its sign.", "The finest k-mesh has 11,664 points. The directions' energies are summed on it by tetrahedra, which have no smearing but converge more slowly with the k-mesh. The density, the spin and orbital moments and the elements' shares have a Gaussian smearing of 0.1 eV. The PAW data and the cutoff, of 561 eV, are the defaults of the DFT code."]}, "run_times": {"this_property": ["r²SCAN single point (8 atoms, 432 k-points, spin-polarised): 38 s on 4 vCPUs (Intel Xeon).", "NumPy and SciPy, dipolar sum over the spin density: 5 s on 4 vCPUs (Intel Xeon).", "r²SCAN single point with force-theorem magnetic anisotropy, continued from the converged state, 2 runs (8 atoms, 432 k-points, spin-polarised): 5.5 min (3,456-point k-mesh for the non-self-consistent bands) and 12 min (11,664-point k-mesh for the non-self-consistent bands) on 4 vCPUs (Intel Xeon).", "Together these used 72 vCPU-minutes."]}}